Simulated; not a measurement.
{"formula": "K7Nb(SO4)6", "space_group": "R-3", "property": "band gap under pressure", "method": {"name": "r²SCAN, from cells of slightly less and more volume with the shape and atoms relaxed, at 0 K", "program": "dft", "known_error": "In our tests of r²SCAN on nine mostly stiff crystals without moments, the gap's dE/d ln V was on average 1.0 eV from the measured one and its dE/dP 7 meV per GPa, though a soft crystal's error per GPa can be many times that."}, "notes": ["The remaining notes are on the crystal's structure and ground state.", "In a wide-gap oxide of Ti, V, Nb, Ta, Mo or W, the gap in r²SCAN is typically 0 to 15% below the measured edge of absorption, by our tests."], "caution": "Some of these results are doubtful; see the notes after them.", "structure": {"cell": {"a": 15.263, "c": 9.234}, "sites": [["K", "3a", 0, 0, 0], ["K", "18f", 0.0497, 0.447, 0.7814], ["Nb", "3b", 0, 0, 0.5], ["S", "18f", 0.0333, 0.1914, 0.7249], ["O", "18f", -0.0042, 0.7385, 0.3347], ["O", "18f", 0.0114, 0.8473, 0.1325], ["O", "18f", 0.0149, 0.9026, 0.3775], ["O", "18f", 0.0887, 0.8579, 0.7235]], "relaxed_in": "r²SCAN", "starting_structure": "a measured one from the Crystallography Open Database"}, "values": {"gap_slope_with_pressure_meV_per_GPa": -17.0, "gap_slope_with_log_volume_eV": 0.45, "least_direct_gap_slope_with_log_volume_eV": 0.46, "hydrostatic_bulk_modulus_GPa": 26.7}, "ground_state": {"method": "r²SCAN", "program": "dft", "energy_above_hull_meV_per_atom": 0, "band_gap_eV": 3.41, "magnetic_order": "none"}, "notes_on_the_results": {"notes": ["With 2% less and more volume (steps of 0.02 in ln V), and the shape and atoms relaxed, the pressure changes by +0.56 and −0.51 GPa, which is a bulk modulus of 26.7 GPa. Each 1% of volume changes a by 0.28% and c by 0.44%.", "The r²SCAN gap changes by −9 meV when squeezed and by +9 meV when stretched, so dE/d ln V is 0.45 eV and dE/dP is −17.0 meV per GPa.", "The gap stays direct, so the least direct gap has nearly the same slope.", "A slope of under 1 eV in the volume is within the method's error, so even its sign is unsure."]}, "run_times": {"this_property": ["r²SCAN relaxation in a fixed cell, 5 runs (38 atoms, 4×4×4 k-mesh): from 19 s (2 steps) to 48 s (7 steps) on 16 vCPUs (AMD EPYC), summing to 2.7 min.", "r²SCAN single point with band energies, 3 runs (38 atoms, 3×3×3 k-mesh): from 5 s (bands at 10 k-points) to 14 s (bands at 16 k-points) on 16 vCPUs (AMD EPYC), summing to 30 s.", "Together these used 51 vCPU-minutes."]}}